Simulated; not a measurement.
{"material": "amorphous As₃₀Ge₂₆Te₄₄", "family": "selector and phase-change alloys", "design": {"base": "Te", "second": "Ge", "second_percent": 26, "third": "As", "third_percent": 30, "fourth": null, "fourth_percent": 0}, "nominal_atomic_percent": {"As": 30.0, "Ge": 26.0, "Te": 44.0}, "method": "One cell of this glass, which learned potentials quenched from the melt and DFT then relaxed. One cell's values scatter about the glass's. The melts were cooled under a load, which was chosen to bring six trial glasses near their measured densities. So fast a quench leaves more disorder than a real glass has, and the composition may really crystallise or unmix. The cells were relaxed in r²SCAN+rVV10 at one k-point, without spin, first by VASP and then more tightly by our DFT code, which moved this cell's atoms by up to 0.07 Å. The density, the neighbours, the spectrum and HSE06's levels are our DFT code's, of the cells as it left them. The moduli, the formation energy and any dielectric constant are VASP's, of the cells as VASP had left them. A cell counts as relaxed if no force is over 0.15 eV/Å. A learned potential proposes how the ions follow a strain or a field, and directions in which it slides are pinned. That can leave one cell's modulus a fifth too high. The moduli are Voigt's averages, an upper bound. Neighbours are counted within 0.4 Å of the sum of their covalent radii but not across four-membered rings, and their means are over the atoms. The mean bond length averages each kind of bond's median. The formation energy is from the elements' crystals and molecules, whose runs had their own cutoff and k-meshes, with no correction. The electrons' responses are plain r²SCAN's. The spectrum is our DFT code's, of independent electrons on a 2×2×2 mesh, with the empty bands raised by HSE06's shift. Tauc's line is fitted where α is 100,000 to 400,000 per cm. The index is at 1550 nm, from that spectrum alone. The index leaves out the defects' absorption, below the Tauc gap or under 0.25 eV in r²SCAN. A nearly gapless cell's index can be a fifth from the others'. In plain r²SCAN this cell's gap is 0.39 eV at Γ, but 0.14 eV on the spectrum's mesh, so a gap at Γ overstates its band gap.", "check_against_measurements": {"summary": "Against measurements on chalcogenide films and glasses, this method's mean error, and its root-mean-square error in a change, were: density 3% low and 4% (32 cases, and 1 with no value); Young's modulus 14% low and 20% (32 cases); index 7% high and 11% (18 cases); dielectric constant κ 4% high and 24% (8 cases, and 2 with no value); Tauc gap 22% low and 29% (27 cases). Over amorphous materials of all sorts, they were 1% high and 2% for 50 bond lengths, and 1% high and 13% for 53 coordination numbers. Between like materials the Tauc gap did no better than predicting no change. There were too few cases to judge dielectric constant κ. No formation energy or thermal conductivity was compared. The check didn't have our DFT code's relaxation, spectra and levels, so the errors with those are untested.", "properties": {"density": {"bar": "met", "least_change_taken_as_resolved": "10%"}, "Young's modulus": {"bar": "missed, with an error in a change of 20%, against a bar of 13% and 44% for predicting no change", "least_change_taken_as_resolved": "22%"}, "refractive index": {"bar": "missed, with an error in a change of 11%, against a bar of 3.5% and 22% for predicting no change", "least_change_taken_as_resolved": "13%"}, "mean bond length": {"bar": "missed, with an error in a change of 2.7% among films, against a bar of 2% and 22% for predicting no change", "least_change_taken_as_resolved": "4%"}, "mean coordination number": {"bar": "missed, with an error in a change of 13% (15% among films), against a bar of 10% and 69% for predicting no change", "least_change_taken_as_resolved": "17%"}}, "failed": {"Tauc gap, between like materials": "an error in a change of 29%, against a bar of 9% and 24% for predicting no change"}}, "atoms_in_the_cell": {"As": 30, "Ge": 26, "Te": 44}, "density_g_per_cm3": 5.161, "youngs_modulus_gpa": null, "mean_coordination": 2.86, "mean_bond_length_angstrom": 2.601, "formation_energy_ev_per_atom": 0.09, "refractive_index": 4.276, "tauc_gap_ev": 0.578, "bulk_modulus_gpa": null, "shear_modulus_gpa": null, "hse06_gap_between_levels_at_gamma_ev": 0.582, "failures": ["It gave no response to a field. As VASP had left it, its ε∞ was very uneven or far too large, as a level in the gap can make it, and is left out."], "structure_from_the_learned_potential": {"cubic_cell_side_angstrom": 14.54, "positions_angstrom": {"As": [[6.031, 11.461, 14.469], [5.076, 13.629, 0.726], [4.323, 2.304, 7.322], [5.84, 3.927, 11.743], [13.827, 13.666, 8.478], [12.799, 7.502, 2.57], [13.39, 0.43, 6.393], [3.877, 5.055, 12.732], [10.242, 3.313, 5.891], [6.369, 1.334, 6.263], [7.198, 4.154, 13.832], [4.7, 13.227, 9.067], [8.387, 4.909, 5.486], [2.548, 3.034, 13.227], [5.524, 7.936, 0.299], [11.893, 10.726, 0.454], [1.396, 14.17, 3.871], [8.12, 11.439, 9.296], [2.732, 13.257, 0.001], [3.394, 7.384, 10.662], [2.252, 8.576, 7.09], [13.258, 5.629, 4.129], [6.962, 8.357, 2.318], [0.831, 12.317, 7.095], [3.268, 0.083, 7.446], [12.257, 1.774, 3.226], [9.188, 9.06, 1.509], [7.425, 5.856, 12.072], [3.341, 9.345, 9.169], [14.089, 12.963, 5.067]], "Ge": [[11.078, 4.217, 12.779], [5.315, 5.473, 0.163], [13.208, 8.153, 7.559], [4.662, 4.378, 4.276], [12.599, 2.132, 0.856], [0.448, 4.54, 12.93], [1.059, 9.823, 0.63], [12.125, 6.624, 6.03], [9.238, 13.454, 10.252], [3.975, 4.517, 1.955], [6.193, 10.192, 5.967], [5.676, 6.386, 7.514], [3.67, 1.711, 11.156], [10.141, 0.655, 2.423], [14.429, 8.023, 11.358], [8.979, 7.304, 14.159], [10.349, 7.469, 2.928], [1.173, 6.135, 10.528], [11.074, 14.113, 6.663], [7.425, 13.701, 12.037], [3.298, 13.505, 5.277], [10.19, 11.14, 13.216], [11.163, 10.355, 5.032], [0.306, 9.982, 7.661], [11.414, 3.976, 3.812], [1.331, 0.361, 9.023]], "Te": [[9.437, 4.716, 10.835], [11.149, 8.666, 8.968], [8.677, 9.184, 12.306], [9.979, 0.883, 8.684], [14.064, 4.221, 0.911], [12.002, 13.108, 1.839], [3.941, 5.349, 9.075], [9.483, 11.379, 3.319], [0.56, 10.356, 10.263], [3.546, 10.876, 5.606], [5.094, 6.822, 5.041], [9.54, 5.067, 2.286], [5.786, 0.757, 13.34], [2.189, 12.176, 2.35], [8.507, 12.826, 14.388], [11.391, 12.554, 11.375], [11.591, 6.49, 14.137], [11.601, 4.672, 7.649], [2.725, 3.092, 5.342], [7.507, 4.614, 7.921], [0.706, 6.455, 7.866], [6.921, 12.516, 7.211], [13.492, 9.667, 3.928], [10.174, 2.337, 14.342], [9.277, 14.252, 4.77], [11.203, 11.561, 7.411], [13.769, 14.495, 0.093], [11.837, 8.003, 11.66], [3.631, 8.326, 2.165], [6.097, 0.819, 9.541], [6.132, 11.574, 11.132], [5.467, 14.437, 4.19], [3.092, 10.813, 13.624], [1.477, 2.823, 9.586], [13.937, 11.224, 13.556], [9.863, 7.999, 5.503], [5.917, 10.759, 2.472], [6.006, 8.841, 8.405], [0.951, 7.563, 13.679], [13.108, 3.264, 11.5], [1.948, 6.073, 2.191], [2.553, 13.723, 11.028], [3.167, 2.209, 1.146], [6.955, 3.012, 4.222]]}}, "structure_relaxed_by_dft": {"cubic_cell_side_angstrom": 14.639, "positions_angstrom": {"As": [[6.222, 11.469, 14.589], [5.031, 13.492, 0.777], [4.198, 2.395, 7.242], [5.756, 3.79, 11.75], [14.004, 13.879, 8.591], [12.853, 7.271, 2.425], [13.396, 0.482, 6.502], [3.801, 4.998, 12.699], [10.314, 3.394, 5.96], [6.251, 1.378, 6.2], [7.111, 4.135, 13.884], [4.722, 13.177, 9.383], [8.413, 4.957, 5.487], [2.417, 2.993, 13.209], [5.434, 7.924, 0.283], [11.865, 10.726, 0.542], [1.263, 14.105, 3.852], [8.741, 11.819, 9.117], [2.693, 13.103, 14.62], [3.445, 7.415, 10.714], [2.366, 8.748, 7.146], [13.318, 5.58, 4.146], [7.019, 8.25, 2.216], [0.755, 12.47, 7.134], [3.33, 0.137, 7.566], [12.346, 1.764, 3.23], [9.218, 8.917, 1.3], [7.665, 6.031, 12.455], [3.373, 9.467, 9.292], [14.001, 13.057, 5.163]], "Ge": [[11.15, 4.124, 12.779], [5.198, 5.454, 0.054], [13.353, 8.283, 7.524], [4.634, 4.498, 4.217], [12.671, 1.977, 0.823], [0.384, 4.526, 13.049], [0.906, 9.78, 0.653], [12.235, 6.734, 5.992], [9.426, 13.793, 10.482], [3.891, 4.534, 1.881], [6.384, 10.443, 6.14], [5.819, 6.565, 7.575], [4.212, 1.614, 11.681], [10.228, 0.63, 2.527], [14.483, 7.974, 11.31], [9.186, 7.408, 13.923], [10.425, 7.419, 2.838], [1.256, 6.159, 10.495], [10.995, 14.494, 6.929], [7.393, 13.975, 12.048], [3.185, 13.656, 5.399], [10.225, 11.338, 13.408], [11.648, 10.308, 5.133], [0.359, 10.097, 7.71], [11.468, 3.951, 3.835], [1.438, 0.491, 9.17]], "Te": [[9.43, 4.832, 10.974], [11.242, 8.855, 8.836], [8.807, 9.441, 12.279], [10.183, 1.238, 9.054], [14.01, 4.168, 0.843], [11.955, 13.005, 2.05], [4.03, 5.462, 9.057], [9.877, 11.282, 3.405], [0.682, 10.323, 10.349], [3.72, 11.062, 5.712], [5.127, 6.918, 5.092], [9.633, 5.011, 2.256], [5.871, 0.793, 13.784], [2.153, 12.084, 2.404], [8.479, 12.97, 14.538], [11.488, 12.929, 11.776], [11.661, 6.42, 14.026], [11.686, 4.83, 7.66], [2.683, 3.144, 5.244], [7.557, 4.672, 7.916], [0.817, 6.559, 7.845], [7.052, 12.781, 7.36], [13.831, 9.356, 3.62], [10.266, 2.206, 14.327], [9.321, 0.042, 4.928], [11.022, 11.987, 7.71], [13.879, 14.445, 0.185], [11.904, 7.822, 11.453], [3.632, 8.353, 2.206], [6.041, 0.799, 9.801], [6.118, 11.807, 11.338], [5.348, 14.558, 4.191], [2.936, 10.714, 13.629], [1.54, 2.953, 9.822], [13.888, 11.146, 13.675], [10.0, 8.05, 5.373], [6.107, 10.708, 2.511], [6.135, 8.997, 8.538], [0.89, 7.44, 13.646], [13.269, 3.338, 11.454], [1.898, 6.153, 2.141], [2.579, 13.705, 11.069], [2.911, 2.276, 1.12], [6.911, 3.074, 4.255]]}}, "structure_as_vasp_had_left_it": {"cubic_cell_side_angstrom": 14.645, "positions_angstrom": {"As": [[6.21, 11.486, 14.581], [5.038, 13.521, 0.776], [4.212, 2.385, 7.251], [5.749, 3.805, 11.739], [14.006, 13.871, 8.59], [12.859, 7.282, 2.421], [13.405, 0.481, 6.502], [3.798, 4.998, 12.721], [10.322, 3.396, 5.959], [6.27, 1.367, 6.21], [7.124, 4.137, 13.871], [4.741, 13.181, 9.374], [8.416, 4.96, 5.489], [2.429, 2.974, 13.236], [5.443, 7.933, 0.287], [11.866, 10.732, 0.538], [1.27, 14.128, 3.864], [8.745, 11.815, 9.123], [2.693, 13.138, 14.635], [3.454, 7.397, 10.737], [2.371, 8.733, 7.164], [13.33, 5.588, 4.142], [7.023, 8.276, 2.228], [0.754, 12.465, 7.124], [3.339, 0.125, 7.57], [12.342, 1.769, 3.229], [9.228, 8.949, 1.314], [7.663, 6.034, 12.433], [3.388, 9.458, 9.308], [14.004, 13.064, 5.152]], "Ge": [[11.153, 4.108, 12.774], [5.216, 5.456, 0.061], [13.358, 8.28, 7.545], [4.642, 4.488, 4.224], [12.67, 1.988, 0.821], [0.392, 4.502, 12.993], [0.912, 9.794, 0.667], [12.246, 6.741, 5.994], [9.43, 13.799, 10.483], [3.902, 4.531, 1.887], [6.385, 10.421, 6.132], [5.818, 6.547, 7.58], [4.175, 1.636, 11.643], [10.217, 0.636, 2.52], [14.501, 8.011, 11.357], [9.169, 7.408, 13.94], [10.429, 7.433, 2.844], [1.243, 6.173, 10.544], [11.002, 14.492, 6.928], [7.395, 13.992, 12.049], [3.193, 13.651, 5.402], [10.222, 11.351, 13.411], [11.635, 10.322, 5.121], [0.364, 10.093, 7.719], [11.472, 3.961, 3.833], [1.436, 0.479, 9.164]], "Te": [[9.444, 4.836, 10.961], [11.239, 8.853, 8.849], [8.805, 9.445, 12.285], [10.198, 1.24, 9.053], [14.017, 4.177, 0.809], [11.96, 13.019, 2.04], [4.019, 5.445, 9.064], [9.849, 11.284, 3.389], [0.708, 10.348, 10.359], [3.713, 11.048, 5.715], [5.133, 6.913, 5.093], [9.63, 5.026, 2.253], [5.844, 0.814, 13.762], [2.154, 12.108, 2.412], [8.475, 12.991, 14.541], [11.497, 12.935, 11.775], [11.656, 6.411, 14.031], [11.698, 4.829, 7.662], [2.685, 3.139, 5.255], [7.564, 4.659, 7.922], [0.814, 6.546, 7.875], [7.048, 12.767, 7.358], [13.837, 9.376, 3.611], [10.256, 2.2, 14.333], [9.323, 0.005, 4.926], [11.031, 11.978, 7.705], [13.88, 14.45, 0.191], [11.917, 7.842, 11.482], [3.633, 8.364, 2.209], [6.053, 0.803, 9.783], [6.132, 11.811, 11.341], [5.359, 14.554, 4.195], [2.944, 10.744, 13.646], [1.517, 2.944, 9.801], [13.891, 11.157, 13.68], [9.997, 8.051, 5.385], [6.09, 10.73, 2.507], [6.148, 8.979, 8.543], [0.91, 7.466, 13.685], [13.257, 3.283, 11.44], [1.904, 6.151, 2.149], [2.589, 13.736, 11.083], [2.899, 2.271, 1.15], [6.924, 3.065, 4.253]]}}, "notes_on_the_results": {"why_null": "Values of youngs_modulus_gpa, bulk_modulus_gpa and shear_modulus_gpa that aren't known to be sound are left out."}, "run_times": ["melt and quench on a learned NEP in LAMMPS, and an anneal on PET-MAD-S 1.6, 6 runs (100 atoms): 791 to 819 s each on 4 vCPUs (AMD EPYC).", "r²SCAN+rVV10 relaxation in our DFT code, 6 runs (100 atoms): 68 to 181 s each on 8 vCPUs (AMD EPYC, Intel Xeon).", "r²SCAN optical spectrum and HSE06 levels in our DFT code, 6 runs (100 atoms): 139 to 288 s each on 16 vCPUs (AMD EPYC, Intel Xeon)."]}